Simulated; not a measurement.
{"formula": "Ba3(AsO4)2", "space_group": "R-3m", "property": "point defect", "of": {"defect": "Mo on As's site"}, "method": {"name": "r²SCAN supercell at one k-point, searched from several starting structures in PBEsol, relaxed in VASP, given its energies by single points in our DFT code, corrected for its size, and set against HSE06's band edges", "program": "VASP 6.6.1 for the supercells' structures, with our DFT code for their energies, our DFT code for the band edges and the permittivity, and pydefect 0.10.1 for the correction", "known_error": "Twenty donors' levels were 0.15 eV from measured ones on average, but the seven deeper than 0.1 eV were 0.4 off and the worst 1.4; formation energies were 0.5 eV off for Schottky and Frenkel pairs, nearly all in halides, and a like calculation of neutral oxygen vacancies was 0.8 eV off. All those tests but the oxygen vacancies' had VASP's energies for the supercells, and not our DFT code's. The cells weren't relaxed again in our DFT code, which would usually change the energies only slightly. A capture's relaxation and emission peak are more sensitive to that."}, "notes": ["Charges from +1 to −1 were calculated, in a supercell of 52 atoms whose images lie 9.7 Å apart. There, at one mean-value k-point, away from Γ, VASP relaxed twelve defect structures with PBEsol, and then, with r²SCAN, the best at each charge that the defect held. A relaxation stops, often at its first step in the second functional, once it is predicted to gain under 4 meV more in the first or 8 meV in the second, and that gain is counted. One that runs out of steps may have up to 50 meV left. The size correction (after Kumagai and Oba) uses a static permittivity of 10 to 23 by axis.", "Where Mo has a partly filled d or f shell, its levels are less sure, since r²SCAN misplaces such a shell.", "The remaining notes are on the crystal's structure and ground state.", "The gap in r²SCAN is typically 20 to 30% too narrow, by our tests."], "caution": "Some of these results are doubtful; see the notes after them.", "structure": {"cell": {"a": 5.783, "c": 21.291}, "sites": [["Ba", "3a", 0, 0, 0], ["Ba", "6c", 0, 0, 0.2061], ["As", "6c", 0, 0, 0.4071], ["O", "6c", 0, 0, 0.3279], ["O", "18h", 0.1595, 0.8405, 0.5659]], "relaxed_in": "r²SCAN", "starting_structure": "a measured one from the Crystallography Open Database"}, "values": {"host_band_gap_eV": 6.28, "stable_charges": [1, 0, -1], "transition_levels": [{"charges": "+1/0", "above_valence_band_eV": 4.54, "below_conduction_band_eV": 1.74}, {"charges": "0/-1", "above_valence_band_eV": 5.41, "below_conduction_band_eV": 0.87}], "formation_energy_with_fermi_level_at_valence_band_top_eV": {"+1": -3.72, "0": 0.83, "-1": 6.24}, "formation_energy_with_fermi_level_in_mid_gap_eV": -0.58, "growth_for_these_energies": {"favours_the_defect": "most", "chemical_potentials_from_elements_at_0_K_eV": {"Mo": -1.81, "As": -0.1}, "in_equilibrium_with": ["solid Ba₃As₂O₆ (structure by analogy)", "solid Ba₂MoO₅ (structure by analogy)", "solid BaMoO₄ from the Materials Project"]}, "unpaired_electrons": {"+1": 0, "0": 1, "-1": 0}, "capture_of_a_carrier": {"charge_before": 0, "captures": "hole", "zero_phonon_line_eV": 4.54, "relaxation_energy_eV": null, "mean_phonon_energy_meV": null, "huang_rhys_factor": null, "classical_barrier_to_nonradiative_capture_eV": null, "emission_peak_if_radiative_eV": null, "emission_width_at_300_K_eV": null}}, "ground_state": {"method": "r²SCAN", "program": "our DFT code", "energy_above_hull_meV_per_atom": 0, "magnetic_order": "none"}, "notes_on_the_results": {"notes": ["Aligned by the mean electrostatic potential, HSE06's valence-band top lies 0.82 eV below r²SCAN's, and its conduction-band bottom 0.34 eV above r²SCAN's, whose gap is 5.12 eV with the supercell's settings. Unless it is said below, a deep level stays put while those edges move, so its depth changes by that edge's shift.", "The formation energies and levels are from single points in our DFT code with r²SCAN, at the same k-point, on the structures that VASP relaxed: the perfect cell's and the defect's at charges of +1, 0 and −1. The elements' energies are our DFT code's too, as the chemical potentials are. The structures, the spins, the orbitals that decide which states count and the relaxation that follows a capture are VASP's. So are r²SCAN's own gap and band edges above, and the energy by which the perfect crystal traps a carrier, which therefore compares only roughly with the energies here.", "At a charge of +1, it has 4 O at 1.77 Å, where As had 4 O at 1.69 Å. At a charge of 0, with one unpaired electron and 78% of the atoms' spin on one Mo, it has 4 O at 1.81 to 1.84 Å, where As had 4 O at 1.69 Å. At a charge of −1, it has 4 O at 1.85 to 1.90 Å, where As had 4 O at 1.69 Å, and one O atom has moved 1.0 Å off its site.", "At a charge of 0 the defect can capture a hole from the valence-band top, which frees 4.54 eV. The energy that the atoms then give to phonons is too sensitive to the small forces that were left on the initial structure, so it isn't given, and nor is what follows from it. Any error in HSE06's gap passes into these energies. Transitions within Mo's own d or f shells weren't calculated. The hole is taken from its band's edge, though by this method it first traps itself in this crystal, by 0.98 eV, which would lower the zero-phonon line by as much.", "O₂ is taken as no richer than at 1000 K and 1 bar, and all else is at 0 K. With the Fermi level less than 3.72 eV above the valence-band top, or less than 0.04 eV below the conduction-band bottom, its energy is below zero, so it would form until it had pushed the Fermi level back.", "By this method, the last electron at a charge of −1 is bound hardly more deeply, if at all, than one that traps itself in the perfect crystal, which gains 0.97 eV with its self-interaction avoided. So it may belong or pass to the host, and that charge may not be stable. Each charge's spin was chosen at a k-point that splits degenerate levels, and in PBEsol unless another came close there, so a higher one may be the true one. Only the nearest neighbours are listed, so longer bonds may be left out. HSE06 often makes so wide a gap too narrow, by a few tenths of an eV or, in the widest, by over 2 eV, so levels may lie further from one edge or both than is given, and one just inside the true gap may be missed. The edges' error also passes into the formation energies of charged states, and of those with a shallow or localised carrier."]}, "run_times": {"this_property": ["Our DFT code, r²SCAN single point, 5 runs: from 7 s (13 atoms, 4×4×4 k-mesh) to 61 s (52 atoms, 1 k-point, spin-polarised) on 4 vCPUs, summing to 2.2 min.", "Our DFT code, HSE06 single point with band energies (13 atoms, 25 k-points, bands at 1 k-point): 20 s on 16 vCPUs (AMD EPYC).", "Our DFT code, r²SCAN single point with band energies (13 atoms, 108 k-points, bands at 4 k-points): 11 s on 4 vCPUs (AMD EPYC).", "Our DFT code, r²SCAN DFPT Γ-point phonons, permittivity and Born charges with their ground state (13 atoms, 4×4×4 k-mesh, further k-points of its own for the field's response): 24 s on 16 vCPUs (AMD EPYC).", "pydefect, finite-size charge corrections, 13 runs: 2 to 4 s each on 4 vCPUs, summing to 33 s.", "Its runs, timed or not, include those on the perfect crystal, and any on an element, but not those behind its hull of competing phases."]}}